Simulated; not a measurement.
{"formula": "Cd2BeO3", "space_group": "Cmc2_1", "property": "point defect", "of": {"defect": "Li on Cd's site"}, "method": {"name": "r²SCAN supercell at one k-point, searched from several starting structures in PBEsol, relaxed in VASP, given its energies by single points in our DFT code, corrected for its size, and set against HSE06's band edges", "program": "VASP 6.6.1 for the supercells' structures, with our DFT code for their energies, our DFT code for the band edges and the permittivity, and pydefect 0.10.1 for the correction", "known_error": "Twenty-four acceptors' levels were 0.26 eV from measured ones on average, and mostly too deep, and localised holes were up to 0.8 eV too deep; formation energies were 0.5 eV off for Schottky and Frenkel pairs, nearly all in halides, and a like calculation of neutral oxygen vacancies was 0.8 eV off. All those tests but the oxygen vacancies' had VASP's energies for the supercells, and not our DFT code's. The cells weren't relaxed again in our DFT code, which would usually change the energies only slightly. A capture's relaxation and emission peak are more sensitive to that."}, "notes": ["Charges from +1 to −1 were calculated, in a supercell of 72 atoms whose images lie 9.9 Å apart. There, at one mean-value k-point, away from Γ, VASP relaxed nine defect structures with PBEsol, and then, with r²SCAN, the best at each charge that the defect held. A relaxation stops, often at its first step in the second functional, once it is predicted to gain under 4 meV more in the first or 8 meV in the second, and that gain is counted. One that runs out of steps may have up to 50 meV left. The size correction (after Kumagai and Oba) uses a static permittivity of 9.6 to 14.1 by axis.", "The remaining notes are on the crystal's structure and ground state.", "The gap of an oxide of Zn, Cd, In or tetravalent Sn in r²SCAN is often half the real one."], "caution": "Some of these results are doubtful; see the notes after them.", "structure": {"cell": {"a": 10.066, "b": 5.78, "c": 4.972}, "sites": [["Cd", "8b", 0.1554, 0.186, 0], ["Be", "4a", 0, 0.3484, 0.4795], ["O", "4a", 0, 0.4127, 0.1562], ["O", "8b", 0.1367, 0.1936, 0.5453]], "relaxed_in": "r²SCAN", "starting_structure": "a calculated one from the Alexandria database"}, "values": {"host_band_gap_eV": 2.15, "stable_charges": null, "transition_levels": [{"charges": "+1/0", "above_valence_band_eV": null, "below_conduction_band_eV": null}, {"charges": "0/-1", "above_valence_band_eV": null, "below_conduction_band_eV": null}], "formation_energy_with_fermi_level_at_valence_band_top_eV": {"+1": null, "0": 1.41, "-1": 2.13}, "formation_energy_with_fermi_level_in_mid_gap_eV": 1.05, "growth_for_these_energies": {"favours_the_defect": "most", "chemical_potentials_from_elements_at_0_K_eV": {"Li": -2.45, "Cd": -1.41}, "in_equilibrium_with": ["the phases into which the crystal would decompose, in its place", "O₂ gas at 1000 K and 1 bar", "solid BeO from the Materials Project", "solid CdO from the Materials Project", "solid Li₂BeO₂ from our own calculations"]}, "unpaired_electrons": {"+1": null, "0": 1, "-1": 0}, "capture_of_a_carrier": {"charge_before": 0, "captures": "electron", "zero_phonon_line_eV": 1.43, "relaxation_energy_eV": 0.85, "mean_phonon_energy_meV": 67, "huang_rhys_factor": 12.7, "classical_barrier_to_nonradiative_capture_eV": 0.1, "emission_peak_if_radiative_eV": null, "emission_width_at_300_K_eV": null}}, "ground_state": {"method": "r²SCAN", "program": "our DFT code", "energy_above_hull_meV_per_atom": 82, "magnetic_order": "none"}, "notes_on_the_results": {"notes": ["Aligned by the mean electrostatic potential, HSE06's valence-band top lies 0.73 eV below r²SCAN's, and its conduction-band bottom 0.23 eV above r²SCAN's, whose gap is 1.19 eV with the supercell's settings. Unless it is said below, a deep level stays put while those edges move, so its depth changes by that edge's shift.", "The formation energies and levels are from single points in our DFT code with r²SCAN, at the same k-point, on the structures that VASP relaxed: the perfect cell's and the defect's at charges of +1 and −1, and also as the trapped hole distorts it. The elements' energies are our DFT code's too, as the chemical potentials are. The structures, the spins, the orbitals that decide which states count and the relaxation that follows a capture are VASP's. So are r²SCAN's own gap and band edges above.", "The level (+1/0) isn't settled, since if the localised hole comes out too deep, it comes out too near the valence band. At the level (0/−1) the hole is localised on a single O (one with 2 Be, 1 Cd and 1 Li neighbours). Its energy is taken from the orbital that it empties, in the distorted cell with that orbital filled, since r²SCAN would spread it out, and moves with the valence-band top from r²SCAN to HSE06.", "At a charge of −1, it has 4 O at 2.07 to 2.16 Å, where Cd had 4 O at 2.18 to 2.27 Å. At a charge of +1, it has 4 O at 1.98 to 2.07 Å, where Cd had 4 O at 2.18 to 2.27 Å, and lies 0.4 Å off the site, and one O atom has moved 0.9 Å towards the defect's site, and two O have formed a bond of 1.54 Å. At a charge of 0 the defect has the localised hole. 67% of its orbital is on one O, with 9% on another O nearby. The first O's 2 bonds to Be, of 1.62 Å, lengthen by 0.06 Å, its bond to Li, of 2.07 Å, lengthens by 0.53 Å, and its bond to Cd, of 2.16 Å, lengthens by 0.05 Å. The O moves 0.26 Å relative to those neighbours.", "These energies put the crystal 82 meV per atom above its competing phases of other formulas, so it is taken as level with them, which narrows the chemical potentials' range or fixes them.", "At a charge of 0 the defect can capture an electron from the conduction-band bottom, which frees 1.43 eV. The atoms then move, by 2.4 amu^½ Å in mass-weighted distance, and give 0.85 eV to phonons, so the emission peaks at 0.58 eV. Of that relaxation, 0.27 eV is the correction for the cell's size, mostly for the ions' polarisation beyond it. The motion and its forces are only those within the cell. By the forces that set off that motion, the phonons' mean energy is 67 meV, and so the Huang–Rhys factor is 13. That makes the band 0.56 eV wide at half its height in the cold, and 0.61 eV at 300 K. The two states' parabolas cross 0.10 eV up, which is the classical barrier to capture without light. Any error in HSE06's gap passes into these energies. Stiff modes rule the phonons' mean energy, so the Huang–Rhys factor is a lower bound. By these energies so much of what the capture frees goes to phonons that it would hardly give light, so its peak and width are only for information. In our tests in GaN, this method's emission peaks were 0.15 to 0.9 eV too low.", "O₂ is taken as no richer than at 1000 K and 1 bar, and all else is at 0 K. With the Fermi level less than 0.02 eV below the conduction-band bottom its energy is below zero, so it would form until it had pushed the Fermi level back. No growth is in equilibrium with so unstable a crystal. Its own atoms' chemical potentials are on average 0.08 eV higher than those that are used, and one element's may be many times that, which would shift the formation energies, but not the levels.", "The charge 0 is stable by only 0.27 eV, which is within this method's error, so it may not be stable at all. This Li has no valence electron left to give once the defect's charge is −1, so at +1 the further holes are on the host's atoms. Only the nearest neighbours are listed, so longer bonds may be left out.", "With two or more holes, this defect may have a lower structure than the search found, since two O atoms can then bond, and not every pair was tried. So the values that this is likeliest to change aren't given, and the others are for the structures that were found."]}, "run_times": {"this_property": ["Our DFT code, r²SCAN single point (12 atoms, 72 k-points): 12 s on 4 vCPUs (Intel Xeon Platinum 8259CL).", "Our DFT code, HSE06 single point with band energies (12 atoms, 150 k-points, bands at 3 k-points): 47 s on 16 vCPUs (AMD EPYC).", "Our DFT code, r²SCAN single point with band energies (12 atoms, 150 k-points, bands at 4 k-points): 7 s on 4 vCPUs (AMD EPYC 9R45).", "Our DFT code, r²SCAN DFPT Γ-point phonons, permittivity and Born charges with their ground state (12 atoms, 160 k-points, further k-points of its own for the field's response): 1.7 min on 16 vCPUs (AMD EPYC).", "pydefect, finite-size charge corrections, 17 runs: 2 to 5 s each on 4 vCPUs, summing to 58 s.", "Our DFT code, r²SCAN single point, 4 runs (72 atoms, 1 k-point): from 34 s to 54 s (both of those: charged cell) on 4 vCPUs (Intel Xeon), summing to 2.8 min.", "Our DFT code, r²SCAN single point with band energies (12 atoms, 150 k-points, bands at 16 k-points): 44 s on 4 vCPUs (Intel Xeon).", "Its runs, timed or not, include those on the perfect crystal, and any on an element, but not those behind its hull of competing phases."]}}